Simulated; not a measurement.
{"formula": "Cd(NO3)(OH)", "space_group": "P2_1/c", "property": "spin–orbit splittings at the band edges", "method": {"name": "r²SCAN with spin–orbit coupling", "program": "dft", "known_error": "In our tests on 11 semiconductors with no atom heavier than tellurium, r²SCAN's split-off energies were typically 5% under the measured ones (in Carrier and Wei, arXiv:cond-mat/0403409), while its gaps are usually too narrow, and its spin splittings have had only one test against measurement (Sakano et al., arXiv:1205.3005)."}, "notes": ["The bands, and so the gap, were made self-consistent with spin–orbit coupling, with no atom moved.", "The crystal has an inversion, which with time reversal keeps every level twofold, so no band's spins are split.", "Coordinates of k are in the reciprocal axes of the conventional cell.", "The remaining notes are on the crystal's structure and ground state.", "The gap in r²SCAN is typically 20 to 30% too narrow, by our tests."], "values": {"r²SCAN_gap_without_the_coupling_eV": 3.81, "r²SCAN_gap_with_the_coupling_eV": 3.81, "valence_top_at": "near k = (0.28, 0.36, −0.25)", "conduction_bottom_at": "Γ", "valence_spin_splitting_meV": 0, "valence_spin_splitting_coefficient_α_eV_Å": 0, "conduction_spin_splitting_meV": 0, "conduction_spin_splitting_coefficient_α_eV_Å": 0}, "structure": {"cell": {"a": 6.289, "b": 7.104, "c": 7.632, "beta": 113.18}, "sites": [["Cd", "4e", -0.0024, 0.1866, 0.1425], ["N", "4e", 0.4233, 0.643, 0.105], ["H", "4e", 0.2563, 0.1276, 0.9366], ["O", "4e", 0.088, 0.1236, 0.8864], ["O", "4e", 0.2305, 0.5738, 0.0845], ["O", "4e", 0.3949, 0.0692, 0.2835], ["O", "4e", 0.4265, 0.7141, 0.5089]], "relaxed_in": "r²SCAN", "starting_structure": "a guess, made by putting other elements into another crystal's structure, and relaxing or resizing it with learned potentials"}, "ground_state": {"method": "r²SCAN", "program": "dft", "energy_above_hull_meV_per_atom": 0, "magnetic_order": "none"}, "notes_on_the_results": {"notes": ["Without the coupling, neither edge is a threefold level that lies clear of the other bands, so no split-off energy is given."]}, "run_times": {"this_property": ["r²SCAN+SOC single point with band energies (28 atoms, 36 k-points, with a search for the band edges over many further k-points): 26 s on 16 vCPUs (Intel Xeon)."]}}